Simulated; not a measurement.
{"formula": "MnZnB", "space_group": "Cmcm", "property": "electric field gradients and quadrupole couplings", "method": {"name": "r²SCAN", "program": "dft", "known_error": "In our tests on 74 crystals, none a known magnet or with a U, 83 quadrupole couplings lay typically 10% from the measured ones, but small ones can be far off, and in four salts with nearly degenerate d orbitals Fe's Mössbauer splittings were mostly 1.6 to 3 times too large."}, "notes": ["The gradients are for atoms at rest. Vzz is the tensor's principal value of largest size. A coupling is the size of eQVzz/h, for the isotope's tabulated quadrupole moment Q (Stone, IAEA, INDC(NDS)-0833, 2021).", "The gradients are those of the magnetic state, whose order, uneven filling of the orbitals or slight distortion can give a site a gradient or an asymmetry that the structure's symmetry forbids. Where it makes a site's atoms differ, the largest is given. An NQR line leaves out the hyperfine field of that order, which would split it.", "The remaining notes are on the crystal's structure and ground state.", "r²SCAN can give a metal moments that are too large, or that the real one lacks, and can choose the wrong order."], "caution": "Some of these results are doubtful; see the notes after them.", "values": {"sites": {"Mn": {"Vzz_1e21_V_per_m2": -2.91, "asymmetry": 0.18, "isotope": "55Mn", "quadrupole_coupling_size_MHz": 23.2, "highest_NQR_line_MHz": 6.91}, "Zn": {"Vzz_1e21_V_per_m2": -3.22, "asymmetry": 0.06, "isotope": "67Zn", "quadrupole_coupling_size_MHz": 9.49, "highest_NQR_line_MHz": 2.84}, "B": {"Vzz_1e21_V_per_m2": -0.53, "asymmetry": 0.32, "Vzz_axis": "along c", "isotope": "11B", "quadrupole_coupling_size_MHz": 0.524, "highest_NQR_line_MHz": 0.266}}}, "structure": {"cell": {"a": 3.038, "b": 13.952, "c": 2.994}, "sites": [["Mn", "4c", 0, 0.0818, 0.25], ["Zn", "4c", 0, 0.3022, 0.25], ["B", "4c", 0, 0.4663, 0.25]], "relaxed_in": "r²SCAN", "starting_structure": "a calculated one from the Alexandria database"}, "ground_state": {"method": "r²SCAN", "program": "dft", "energy_above_hull_meV_per_atom": 93, "magnetic_order": "antiferromagnetic"}, "notes_on_the_results": {"notes": ["By Löwdin's projections, B's p orbital along the axis of Vzz holds 0.94 electrons, and the two across it 1.01 each on average. These counts move charge from anions to cations, so they compare only between sites with like neighbours, and to about 0.03 electron. In our tests an imbalance of under 0.2 electron followed the gradient poorly.", "At Mn and Zn, a coarser mesh of k-points may change the gradient by up to a quarter, or by 0.04 × 10²¹ V/m² where it is small."]}, "run_times": {"this_property": ["r²SCAN single point with electric field gradients, 2 runs (12 atoms, spin-polarised): 41 s (660 k-points) and 57 s (1,456 k-points) on 16 vCPUs (AMD EPYC).", "r²SCAN single point (12 atoms, 660 k-points, spin-polarised): 41 s on 16 vCPUs (AMD EPYC).", "Together these used 37 vCPU-minutes."]}}